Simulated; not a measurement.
{"formula": "Ti5MoPt2", "space_group": "I4/mmm", "property": "Bader charges", "method": {"name": "r²SCAN, with Bader's analysis of the density", "program": "our DFT code", "known_error": "In our tests on over 100 crystals, our DFT code's and VASP's mean charges of an element differed by 0.01 e in the median, and by about 0.3 e at most, in perchlorates, where our DFT code's match a calculation with all the electrons."}, "notes": ["Sites are numbered by element in the order of the structure's list, and are given only where an element's atoms differ by 0.05 e or more.", "A Bader charge is not an oxidation state: in a salt it's usually smaller, and in an alloy it also counts how the atoms share the space.", "Our own script averages the atoms' charges, and gives any maximum of the density on a bond between two like atoms of a non-metal or metalloid to those atoms.", "Electrons between the atoms, as in an electride, count as an atom's unless the density has a maximum there.", "The values leave out spin–orbit coupling.", "The remaining notes are on the crystal's structure and ground state.", "r²SCAN can give a metal moments that are too large, or that the real one lacks, and can choose the wrong order."], "caution": "The crystal's structure or ground state is in some doubt; see the notes after the results.", "structure": {"cell": {"a": 4.515, "c": 12.471}, "sites": [["Ti", "2a", 0, 0, 0], ["Ti", "8g", 0, 0.5, 0.1244], ["Mo", "2b", 0, 0, 0.5], ["Pt", "4e", 0, 0, 0.2459]], "relaxed_in": "r²SCAN", "starting_structure": "a calculated one from the Alexandria database"}, "values": {"mean_charges_e": {"Ti": 1.08, "Mo": -1.82, "Pt": -1.79}, "charges_of_unlike_sites_e": {"Ti1": 0.73, "Ti2": 1.17}, "mean_basin_volumes_Å3": {"Ti": 11.2, "Mo": 24.6, "Pt": 23.4}}, "ground_state": {"method": "r²SCAN", "program": "our DFT code", "energy_above_hull_meV_per_atom": 98, "magnetic_order": "antiferromagnetic"}, "notes_on_the_results": {"notes": ["The remaining notes are on the crystal's structure and ground state.", "In its magnetic order, a distortion strains the crystal by up to 0.3%, which is averaged out in the structure that is given."]}, "run_times": {"this_property": ["Our DFT code, r²SCAN single point with Bader charges (16 atoms, 400 k-points, spin-polarised): 2.0 min on 16 vCPUs (Intel Xeon)."]}}